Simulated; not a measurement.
{"formula": "Sr5(PO4)3F", "space_group": "P6_3/m", "property": "surface energy and band edges", "of": {"face": "(1 0 -1 0)", "terminations": ["SrO2, with Sr2O at 0.63 Å beneath it as cut", "Sr, with O at 0.77 Å beneath it as cut"]}, "method": {"name": "r²SCAN on a slab, with HSE06 for the band edges that are marked so", "program": "dft", "known_error": "In our tests on ten faces, ionisation energies were on average 0.4 eV off in HSE06 and 0.8 in r²SCAN, and up to 1.1 and 1.7 too low (MgO), and seven faces' affinities 0.3 and 0.4 eV off on average, and up to 0.9 and 1.2; the surface energy is untested."}, "notes": ["The band edges are the crystal's own, and leave out the face's states in the gap, which either side may hold.", "The cut parts a slightly buckled plane of atoms, and a face that ends in the whole plane can have very different values.", "The cut breaks 22.5 Sr–O (2.50 to 2.90 Å) and 1.4 Sr–F (2.41 Å) bonds per nm², for the two new faces together.", "The slab's two sides differ, so its energy and stress are their means, and any pair of numbers is in the order of the terminations.", "The slab is bare and stoichiometric. A learned potential (PET-OMat) chose its cut and starting positions, from which r²SCAN relaxed it, with its middle held. A reconstruction may have been missed.", "The remaining notes are on the crystal's structure and ground state.", "The gap in r²SCAN is typically 20 to 30% too narrow, by our tests."], "caution": "Some of these results are doubtful; see the notes after them.", "structure": {"cell": {"a": 9.725, "c": 7.299}, "sites": [["Sr", "4f", "1/3", "2/3", -0.0003], ["Sr", "6h", 0.0143, 0.2545, 0.25], ["P", "6h", 0.4001, 0.3679, 0.25], ["O", "6h", 0.1494, 0.6688, 0.25], ["O", "6h", 0.5362, 0.1197, 0.25], ["O", "12i", 0.0845, 0.3448, 0.5789], ["F", "2a", 0, 0, 0.25]], "relaxed_in": "r²SCAN", "starting_structure": "a measured one from the Crystallography Open Database", "slab": {"atoms": 126, "thickness_A": 25.3, "surface_cell": {"a": 7.3, "b": 9.73, "gamma": 90.0}}}, "values": {"mean_surface_energy_J_per_m2": 1.05, "ionisation_energy_eV": [6.09, 6.05], "electron_affinity_eV": [0.03, -0.01], "ionisation_energy_hse06_eV": [6.91, 6.87], "electron_affinity_hse06_eV": [-0.22, -0.26], "filled_surface_states_above_valence_top_eV": 1.01, "empty_surface_states_below_conduction_bottom_eV": 0.89, "mean_tensile_surface_stress_averaged_over_directions_N_per_m": -0.2, "outer_atoms_move_out_from_slab_middle_A": [{"Sr": -0.29, "O": -0.05}, {"Sr": -0.34}]}, "ground_state": {"method": "r²SCAN", "program": "dft", "energy_above_hull_meV_per_atom": 0, "magnetic_order": "none"}, "notes_on_the_results": {"notes": ["Relaxing forms new Sr–F bonds of 2.24 Å in place of severed ones.", "It moves F atoms by up to 2.4 Å, so the values are of a face that has rearranged, and may no longer end as it was cut.", "The lowest of the face's empty states lies only 0.88 eV under the lower of the two vacuum levels. If it's on that side, it may reach well outside the face.", "The gap is wider than any in our tests, so the band edges may be off by more than in those."]}, "run_times": {"this_property": ["The learned potential PET-OMat, first guess at the structure, which DFT may not use (42 atoms): 12 s on 4 vCPUs (AMD EPYC).", "The learned potential PET-OMat, screening and relaxations of candidate slabs, 4 runs: from 3.5 min (at most 128 atoms, 1 face) to 18 min (at most 200 atoms, 6 faces) on 16 vCPUs, summing to 35 min.", "r²SCAN relaxation in a fixed cell, 6 runs (cell with vacuum): from 26 s (84 atoms, 4 k-points, 8 steps) to 2.1 min (126 atoms, 6 k-points, 7 steps) on 16 vCPUs (AMD EPYC), summing to 6.8 min.", "r²SCAN single point, 12 runs: from 15 s (84 atoms, 4 k-points, cell with vacuum) to 6.8 min (126 atoms, 48 k-points, cell with vacuum) on 16 vCPUs (AMD EPYC), summing to 16 min.", "r²SCAN single point, 3 runs (42 atoms): from 20 s (3×3×3 k-mesh) to 43 s (30 k-points) on 4 vCPUs (AMD EPYC), summing to 90 s.", "r²SCAN single point with band energies, 3 runs (126 atoms, cell with vacuum): from 85 s (9 k-points, bands at 6 k-points) to 3.8 min (9 k-points, bands at 17 k-points) on 16 vCPUs (AMD EPYC), summing to 7.5 min.", "r²SCAN single point with band energies, 2 runs (42 atoms, bands at 1 k-point): 16 s (12 k-points) and 21 s (3×3×3 k-mesh) on 4 vCPUs (AMD EPYC).", "HSE06 single point with band energies (42 atoms, 12 k-points, bands at 1 k-point): 32 s on 16 vCPUs (AMD EPYC).", "HSE06 single point, 3 runs (84 atoms, cell with vacuum): from 84 s (2 k-points) to 1.7 min (4 k-points) on 16 vCPUs (AMD EPYC), summing to 4.7 min.", "Together these used 19 vCPU-hours.", "These runs were for 3 cuts of its faces together."]}}